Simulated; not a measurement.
{"film": "amorphous In–Ga–Zn oxide (In:Ga:Zn = 2:1:3)", "atoms_in_a_cell": {"In": 24, "Ga": 12, "Zn": 36, "O": 90}, "method": "Plane-wave PAW calculations in our DFT code, on periodic amorphous cells of about 72 metal atoms, which a learned potential quenched and r²SCAN relaxed. The other methods are single points there, and the nuclei are at rest. DD-PBE0 has 1/ε∞ of exact exchange, and HISS is a double range-separated hybrid. DD-RSH-CAM has Thomas and Fermi's range here, counting the d shells, which isn't fitted to ε(q) as the published method's is. In the gaps that share is 0.26 and that range 1.29 Å⁻¹, while for ε∞ DD-PBE0's share is 1.11 over r²SCAN's ε∞ of the cell. The structures are from the one k-point (¼, ¼, ¼), and the levels and masses from a 2×2×2 mesh that includes Γ. Permittivities are by perturbation theory, with the field on a shifted 2×2×2 mesh. The middle of the smooth cutoff is at 540 eV, or 510 in the hybrids and 570 in TASK, and the ageing's trials were at 330.", "film's_making": "The film is modelled by 7 cubic, periodic and stoichiometric cells of 162 atoms, with no surface and no hydrogen of their own. A learned potential cooled each from a melt, at 10 K/ps from 1,900 to 700 K, at no pressure. 3 more of this film's cells were dropped for beginning to crystallise. r²SCAN relaxed the cells to zero pressure, though a cube keeps a shear stress of about 1 GPa, and aged them: it put a vacancy (neutral, and +2) or a proton at each O, or a hydride beside each metal atom, relaxed, undid that and relaxed again, and kept any form that was over 0.04 eV lower with no O–O or metal–metal bond. A wider search can still find lower ones. A sputtered or ALD film isn't made so, and its structure may differ.", "definitions": "The gap is from the highest filled level to the lowest empty one. The former is a localised tail state, so it isn't a Tauc gap. An edge's zero is the electrostatic potential within 0.5 Å of the O nuclei, less the free atom's, as a mean. It depends on the PAW datasets, so only changes between films in one method mean anything. Those aren't band offsets, since the zero moves with O's neighbours, as a core level does. The mass is the mean of three at the conduction band's minimum, with no carriers. The ions' part is harmonic and at fixed strain, and one soft mode can raise it greatly, so a film's is its cells' median. A metal atom is bonded to each O within 2.65 Å for In, 2.4 for Ga and 2.5 for Zn. The number of atoms that a state is spread over is the inverse of the sum of their shares' squares. Bragg strength is the mean of the three largest |⟨exp(ik·r)⟩|², and crystal-like atoms are counted by Steinhardt's q₆, each for the more ordered of the cations and the anions. A cell that passed 0.35 or 25% was dropped.", "known_errors": "In one cell of InGaZnO₄, Γ alone gave gaps within 0.05 eV (1.1%) of this mesh's in r²SCAN, TASK, HSE06, PBE0, DD-RSH-CAM and G₀W₀, and finer meshes raised r²SCAN's ε∞ by 0.4%. G₀W₀'s gap there, at Γ, was 21% wider from HSE06 than from r²SCAN. Before any ageing, eight cells of InGaZnO₄ that were three times as large had mean gaps at Γ 11 ± 4% narrower in r²SCAN and 7 ± 2% in HSE06 than eight of this size (with standard errors). So the gap isn't converged in size, probably since a larger cell holds a deeper tail state. In r²SCAN those cells were 1.3 ± 0.8% denser, and their mean bonds 0.1 to 0.2% longer. For ten cells drawn at random across the films, r²SCAN in VASP (at 600 eV, with its own PAW datasets) gave gaps at Γ 1.2 to 2.7% narrower than our DFT code's, and pressures of 0.8 to 1.1 GPa, which our DFT code's stiffnesses turn into 0.8 to 1.2% more volume. With harder datasets, at 750 eV and Γ alone, one of them had −0.6 GPa.", "lab_check": "Against measured films, r²SCAN's densities of InGaZnO₄, In₂O₃ and Ga₂O₃ were 2.3% off and the peaks of six bond lengths 0.9% (root mean squares), within our bars of 5 and 2%. Ten measured gaps, of eight compositions from In:Ga:Zn 1:0:1 to Ga₂O₃, were compared with the nearest of ours. On average HSE06's were 21% too narrow, which misses our bar of 15%, r²SCAN's 56%, TASK's 25% and those of G₀W₀ on r²SCAN 6%, while HISS's were 8% too wide, DD-PBE0's 9% and DD-RSH-CAM's 34%. A measured gap is an extrapolated onset, which leaves out the tail states that set these. HSE06's changes with composition were off by 18% of the measured changes (0.14 eV), within our bar of 50%. With no bar set, for InGaZnO₄ and Ga₂O₃ the root of DD-PBE0's ε∞ was 3 to 5% under the refractive index at 620 to 980 nm, and that ε∞ with the ions' part was 1 and 10% over the static permittivity. The masses and edges weren't checked.", "cell": 4, "structure_in_r²SCAN": {"cube's_side_Å": 12.6289, "positions_Å": ["In 0.784 6.059 8.915", "In 6.740 0.833 3.832", "In 8.643 8.653 12.089", "In 6.098 3.812 9.270", "In 11.532 6.194 11.818", "In 2.725 10.582 6.345", "In 0.633 12.153 8.523", "In 6.805 11.175 6.950", "In 3.532 5.221 7.347", "In 11.531 9.319 10.479", "In 3.785 5.849 4.059", "In 2.147 0.418 4.770", "In 1.320 7.495 5.692", "In 6.648 11.301 1.094", "In 8.336 6.233 4.517", "In 11.497 0.754 3.465", "In 5.953 7.899 2.210", "In 11.409 3.706 1.915", "In 9.214 4.018 11.387", "In 4.675 1.233 7.120", "In 1.413 5.582 1.825", "In 0.961 3.914 4.538", "In 6.802 0.151 9.934", "In 6.301 2.328 12.452", "Ga 8.072 1.327 6.428", "Ga 6.139 4.116 2.424", "Ga 2.442 8.935 3.063", "Ga 11.347 1.851 6.581", "Ga 10.319 6.500 8.809", "Ga 4.277 12.056 11.883", "Ga 4.041 11.050 9.016", "Ga 9.244 11.091 2.414", "Ga 7.610 9.205 4.353", "Ga 10.770 0.816 10.707", "Ga 4.974 10.636 3.752", "Ga 1.735 10.197 12.529", "Zn 4.516 8.867 11.567", "Zn 11.812 8.714 1.096", "Zn 9.063 1.343 1.184", "Zn 1.398 2.216 1.786", "Zn 3.762 2.711 4.082", "Zn 11.391 5.267 6.073", "Zn 10.515 8.673 4.635", "Zn 11.623 6.875 3.342", "Zn 5.132 8.416 6.035", "Zn 9.062 2.151 9.028", "Zn 12.492 3.010 9.689", "Zn 2.696 8.543 8.575", "Zn 4.487 1.052 1.966", "Zn 1.289 0.723 11.636", "Zn 4.286 6.043 10.204", "Zn 9.945 11.342 5.710", "Zn 3.050 2.849 9.569", "Zn 8.686 4.562 7.028", "Zn 11.805 11.906 0.525", "Zn 6.401 9.073 9.294", "Zn 11.902 9.181 7.454", "Zn 6.414 6.533 7.125", "Zn 6.620 6.063 12.211", "Zn 8.750 8.488 7.372", "Zn 1.563 2.485 7.279", "Zn 8.985 3.404 3.980", "Zn 8.918 5.928 1.583", "Zn 12.599 10.334 4.153", "Zn 7.630 6.354 9.663", "Zn 1.513 4.040 11.751", "Zn 9.280 10.966 8.990", "Zn 6.071 3.699 5.663", "Zn 8.965 11.685 11.870", "Zn 1.706 12.067 2.077", "Zn 1.585 7.235 11.854", "Zn 4.233 5.533 0.480", "O 6.756 0.860 7.704", "O 0.212 6.966 0.726", "O 11.586 5.478 8.006", "O 9.716 6.855 3.040", "O 4.906 6.949 11.826", "O 0.070 2.410 3.225", "O 6.527 2.113 10.396", "O 10.930 11.765 2.281", "O 8.343 2.681 0.075", "O 7.173 5.240 5.974", "O 4.653 11.573 7.312", "O 1.377 12.160 6.518", "O 8.855 8.120 5.462", "O 6.725 7.557 4.101", "O 0.128 7.525 10.497", "O 2.114 5.513 5.606", "O 2.437 5.565 12.538", "O 2.588 8.802 11.812", "O 4.876 6.148 2.235", "O 7.378 8.046 10.597", "O 11.932 6.985 5.301", "O 10.918 0.454 5.418", "O 9.241 0.287 9.717", "O 6.100 10.064 5.216", "O 2.767 1.190 2.752", "O 6.128 2.189 2.235", "O 3.475 11.414 4.564", "O 10.610 8.106 12.281", "O 0.654 0.554 0.871", "O 10.324 0.373 12.455", "O 2.876 6.615 8.985", "O 8.075 3.678 8.571", "O 5.112 4.122 4.008", "O 1.897 4.175 8.243", "O 4.264 4.073 10.335", "O 0.606 12.118 3.695", "O 1.596 9.335 4.685", "O 4.475 9.324 9.602", "O 7.575 7.223 0.814", "O 4.268 9.026 3.148", "O 9.608 1.977 7.168", "O 0.836 7.952 7.689", "O 4.694 12.332 10.122", "O 7.856 4.704 2.857", "O 7.806 12.421 5.423", "O 0.600 3.702 0.835", "O 1.531 2.407 10.754", "O 12.446 0.153 10.454", "O 4.641 6.414 5.954", "O 7.599 2.475 5.028", "O 5.063 10.501 12.558", "O 12.489 10.189 12.392", "O 8.905 10.543 7.159", "O 4.973 3.482 7.307", "O 10.025 2.308 2.692", "O 3.341 8.674 6.675", "O 12.378 5.130 3.130", "O 10.290 4.896 0.510", "O 2.547 4.214 3.085", "O 5.763 5.913 8.832", "O 7.208 12.491 12.049", "O 9.135 10.277 4.030", "O 5.737 4.277 0.593", "O 0.123 4.811 10.584", "O 7.099 10.923 9.073", "O 1.939 10.180 1.768", "O 7.356 4.885 10.941", "O 5.434 12.108 2.699", "O 2.966 1.425 8.258", "O 4.612 1.033 0.075", "O 12.516 1.629 8.052", "O 9.684 4.686 5.323", "O 8.661 6.444 7.982", "O 12.167 3.399 5.978", "O 9.603 10.231 10.762", "O 11.461 10.013 5.732", "O 11.804 8.863 2.989", "O 6.737 9.801 2.624", "O 9.926 5.852 10.501", "O 2.267 10.656 8.647", "O 6.653 8.500 7.416", "O 10.592 2.655 10.348", "O 8.133 12.617 2.287", "O 4.955 1.392 5.043", "O 10.479 8.332 8.650", "O 2.451 11.780 11.912", "O 2.186 7.096 3.161", "O 8.667 10.354 0.776", "O 2.260 2.402 5.413", "O 11.853 10.623 8.807"], "greatest_shear_stress_from_being_held_cubic_GPa": 1.0}, "network_in_r²SCAN": {"percent_of_atoms_by_their_number_of_bonds": {"In": {"5": 46, "6": 54}, "Ga": {"4": 83, "5": 17}, "Zn": {"4": 78, "5": 22}, "O": {"3": 31, "4": 66, "5": 3}}, "bonds'_quartiles_Å": {"In–O": [2.116, 2.172, 2.244], "Ga–O": [1.846, 1.868, 1.887], "Zn–O": [1.954, 1.98, 2.052]}, "percent_of_linked_polyhedra_that_share": {"a corner": 81, "an edge": 19, "a face": 0}, "radius_of_a_cell's_widest_void_to_the_nuclei_Å": 2.5, "Bragg_strength": 0.2, "percent_of_crystal-like_atoms": 4, "mean_Bader_charges_e": {"In": 1.93, "Ga": 1.93, "Zn": 1.3, "O": -1.29}}, "edge_states_in_HSE06": {"highest_filled": {"atoms_that_it_is_spread_over": 9, "percent_on": {"In": 2, "Ga": 0, "Zn": 14, "O": 84}}, "lowest_empty": {"atoms_that_it_is_spread_over": 143, "percent_on": {"In": 23, "Ga": 6, "Zn": 22, "O": 49}}}, "warnings_on_these_values": ["permittivities: soft_polar_mode"], "values": {"gap, in eV": {"r²SCAN": 1.13, "TASK": 2.03, "HSE06": 2.23, "HISS": 3.15, "DD-PBE0": 3.02, "DD-RSH-CAM": 3.82, "G₀W₀ on r²SCAN": 2.58}, "valence edge against a reference at the O atoms, in eV": {"r²SCAN": -10.12, "TASK": -10.61, "HSE06": -10.95, "HISS": -11.98, "DD-PBE0": -11.43, "DD-RSH-CAM": -12.26}, "conduction edge against a reference at the O atoms, in eV": {"r²SCAN": -8.99, "TASK": -8.58, "HSE06": -8.72, "HISS": -8.83, "DD-PBE0": -8.41, "DD-RSH-CAM": -8.45}, "electron's effective mass, in m₀": {"r²SCAN": 0.211, "TASK": 0.268, "HSE06": 0.242}, "optical permittivity ε∞": {"r²SCAN": 4.33, "DD-PBE0": 3.86}, "ions' part of the static permittivity": {"r²SCAN": 10.6}, "density, in g/cm³": {"r²SCAN": 6.09}, "mean In–O bond, in Å": {"r²SCAN": 2.187}, "mean Ga–O bond, in Å": {"r²SCAN": 1.877}, "mean Zn–O bond, in Å": {"r²SCAN": 2.015}, "mean number of bonds of In": {"r²SCAN": 5.54}, "mean number of bonds of Ga": {"r²SCAN": 4.17}, "mean number of bonds of Zn": {"r²SCAN": 4.22}, "mean number of bonds of O": {"r²SCAN": 3.72}}, "ageing_in_r²SCAN": {"trials": 438, "of_which_lowered_the_cell": 5, "lower_forms_taken": 2, "each_cell's_fall_in_energy_eV": [0.24], "like_trials_afterwards_at_random_sites": 24, "falls_of_over_0.04_eV_in_those": []}, "note_on_the_runs": "A run of the ageing, or of its test, holds dozens to hundreds of relaxations, of which only the longest gives the steps and atoms below. A figure in a warning there is one run's.", "run_times": ["anneals by molecular dynamics, and relaxations with a learned potential, and not DFT, 7 runs (162 atoms): 123 to 1,185 s each on one shared H100.", "r²SCAN relaxation of the atoms and the volume, in our DFT code, 2 runs (162 atoms): 26 to 37 s each on 16 vCPUs (AMD EPYC).", "r²SCAN relaxations that age the cell, in our DFT code, 2 runs (163 atoms): 175 to 1,211 s each on one H200.", "permittivities by perturbation theory, in r²SCAN and then DD-PBE0, in our DFT code (162 atoms): 152 s on one H200.", "single points in r²SCAN, TASK, HSE06, HISS, DD-PBE0, DD-RSH-CAM, with the search for lower states, in our DFT code (162 atoms): 162 s on one H200.", "G₀W₀ on r²SCAN, in our DFT code (162 atoms): 37 s on one H200.", "effective masses by perturbation theory, in r²SCAN, TASK and HSE06, in our DFT code (162 atoms): 21 s on one H200.", "r²SCAN relaxations that test the cell's ageing, in our DFT code (161 atoms): 89 s on one H200."]}